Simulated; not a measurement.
{"formula": "Li(H2SeO3)(HSeO3)", "space_group": "Pc", "property": "relaxed structure and ground state", "method": {"name": "r²SCANh", "program": "dft", "in_general": "The crystal is relaxed with density functional theory in a plane-wave PAW code, using r²SCANh, a hybrid of r²SCAN with a tenth of exact exchange, with spin. DFT starts from a learned potential's guess (PET-MAD or PET-OMat) where that lies near the starting structure, and from the starting structure too where the guess goes far. A few collinear magnetic orders are tried wherever a moment survives, and the relaxation keeps the starting symmetry unless such an order lowers it. All this is at 0 K, for perfectly ordered crystals, without zero-point energy, spin–orbit coupling, a Hubbard U or long-range dispersion forces. Here r²SCAN relaxes each crystal first and searches its magnetic orders. r²SCANh then relaxes it again on a coarser k-mesh, and its energy is corrected to the usual mesh by the change that r²SCAN shows between the two. That leaves an error of about 2 meV per atom in an insulator, and up to 20 in a metal. Where both functionals give a crystal no moments and a gap of over 0.15 eV, and r²SCAN shows that the coarser mesh displaces its structure, that is corrected in the same way."}, "structure": {"cell": {"a": 5.44, "b": 7.929, "c": 7.117, "beta": 122.89}, "sites": [["Li", "2a", 0, 0.2381, 0], ["H", "2a", 0.0054, 0.3919, 0.6063], ["H", "2a", 0.4986, 0.227, 0.5607], ["H", "2a", 0.9027, 0.1495, 0.3311], ["Se", "2a", 0.3294, 0.1007, 0.7751], ["Se", "2a", 0.6143, 0.3934, 0.2286], ["O", "2a", 0.0758, 0.0253, 0.5231], ["O", "2a", 0.1709, 0.2716, 0.8039], ["O", "2a", 0.4162, 0.2901, 0.3009], ["O", "2a", 0.5771, 0.2037, 0.7202], ["O", "2a", 0.8084, 0.2304, 0.1978], ["O", "2a", 0.8996, 0.4792, 0.4807]], "relaxed_in": "r²SCANh", "starting_structure": "a measured one, of the deuterated compound, from the Crystallography Open Database", "before_relaxation": {"space_group": "Pc", "cell": {"a": 5.447, "b": 7.903, "c": 7.148, "beta": 122.41}, "sites": [["Li", "2a", 0, 0.2433, 0], ["H", "2a", 0.0133, 0.3876, 0.6077], ["H", "2a", 0.4988, 0.2275, 0.5542], ["H", "2a", 0.9005, 0.1484, 0.3247], ["Se", "2a", 0.3295, 0.1008, 0.7674], ["Se", "2a", 0.6189, 0.3946, 0.2291], ["O", "2a", 0.0779, 0.0248, 0.519], ["O", "2a", 0.1717, 0.2737, 0.7975], ["O", "2a", 0.4168, 0.2912, 0.299], ["O", "2a", 0.5755, 0.2012, 0.7121], ["O", "2a", 0.8042, 0.2299, 0.1921], ["O", "2a", 0.9005, 0.4781, 0.4757]]}}, "values": {"volume_Å3_per_atom": 10.74, "density_g_per_cm3": 3.4, "formation_energy_eV_per_atom": -1.093, "band_gap_eV": 5.7, "least_direct_gap_eV": 5.79, "magnetic_order": "none"}, "measured": ["Measured at an unlisted temperature: a = 5.447 Å, b = 7.903 Å, c = 7.148 Å and β = 122.41° (Liminga and Tellgren, Acta Crystallographica B 38, 1551, 1982; COD 2107041). That crystal had deuterium in place of hydrogen. The relaxed volume is 0.8% smaller. In the measured cell, the relaxed fractional coordinates put every atom within 0.06 Å of its measured place."], "notes_on_the_results": {"notes": ["Relaxed Li(H₂SeO₃)(HSeO₃): space group Pc, 24 atoms in the primitive cell, 10.74 Å³ per atom, 3.40 g/cm³", "Neighbours: Li has 6 O at 2.07 to 2.29 Å [LiO₆ octahedron, uneven bonds, angles 83 to 94°]. H1, H2 and H3 have 1 O at 0.99 to 1.02 Å, and face 1 O at 1.52 to 1.72 Å (O–H···O 170 to 176°). Se1 and Se2 have 3 O at 1.64 to 1.79 Å [SeO₃ trigonal pyramid]. O1 and O2 have 1 H at 1.52 Å on another atom, 1 Se at 1.67 to 1.68 Å and 1 Li at 2.07 to 2.12 Å. O3 has 1 Se at 1.64 Å and 1 Li at 2.15 Å. O4, O5 and O6 have 1 H at 0.99 to 1.02 Å, 1 Se at 1.75 to 1.79 Å and 1 Li at 2.09 to 2.29 Å.", "Formation energy: −1.093 eV per atom, from bcc Li (space group Im-3m), H₂ molecules, trigonal Se (space group P3_121) and O₂ molecules.", "Magnetism: no moments.", "r²SCAN had relaxed the crystal to 10.82 Å³ per atom.", "Band gap (r²SCANh): 5.70 eV, indirect, from the zone-boundary point k = (0.5, 0, 0) to the zone-boundary point k = (0.5, 0.5, 0). The least direct gap is 5.79 eV, at a point near k = (0.5, 0.33, 0). On this structure r²SCAN's gap is 4.87 eV, and its least direct gap is 4.96 eV. Here k is in the reciprocal axes of the conventional cell."]}, "run_times": {"this_calculation": ["The learned potential PET-MAD, first guess at the structure, which DFT may not use (24 atoms): 11 s on 4 vCPUs (Intel Xeon).", "r²SCAN single point, 2 runs (24 atoms): 6 s (12 k-points) and 19 s (40 k-points, spin-polarised) on 4 vCPUs (AMD EPYC).", "r²SCAN single point, 2 runs (24 atoms, 144 k-points): 12 to 19 s each on 16 vCPUs.", "r²SCAN relaxation (24 atoms, 40 k-points, 6 steps): 8 s on 16 vCPUs (AMD EPYC).", "r²SCANh relaxation (24 atoms, 12 k-points, 8 steps): 43 s on 16 vCPUs (AMD EPYC).", "r²SCAN single point with band energies, 3 runs (24 atoms, 40 k-points): from 14 s (bands at 37 k-points) to 17 s (bands at 49 k-points) on 16 vCPUs, summing to 46 s.", "r²SCANh single point with band energies (24 atoms, 24 k-points, bands at 3 k-points): 33 s on 16 vCPUs (AMD EPYC).", "Together these used 45 vCPU-minutes."]}}